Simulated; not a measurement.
{"formula": "ZrCu3Ge2", "space_group": "C2/m", "property": "orbital make-up of the electronic states", "method": {"name": "r²SCAN, with Löwdin's projections of the states", "program": "our DFT code", "known_error": "In our tests on 61 crystals, our DFT code and VASP agreed within 0.05 eV on a centre and 1 point on a share nine times in ten, but another choice of orbitals often changes a share by 10 to 60% of itself, and typically moves a centre by 0.1 eV, or by 0.3 for an early metal's d and 0.7 for a metal's p."}, "notes": ["Our DFT code projects the states on free atoms' orbitals, made orthogonal by Löwdin's method, and our own script averages over energy, so counts and shares are approximate.", "A shell's centre is the mean energy of the middle 80% of its filled states, over all its element's atoms, and its marks are the means around their 10% and 90% points. Its count includes its share of the bonds, so a formally empty shell has one too.", "Energies are from the Fermi level, and states are counted down to −12 eV, or −17 for Zr 4d, Ge 4s and Ge 4p. A shell may have gaps between its marks, so its centre is a mean and needn't be a level. Weight in a distant band can pull a mark far out, and the centre too.", "Densities of states are of both spins, and are converged to about 5%, except beside narrow peaks and in dips. Those at the Fermi level are averaged over about 0.1 eV, so beside a steep edge they take in its tail.", "The rest of the states lies in shells that aren't named, such as most elements' outer s, or in no orbital, as between the atoms. Most metals' empty p shells aren't projected on, so their neighbours' counts and shares take in part of that weight."], "structure": {"cell": {"a": 14.483, "b": 3.853, "c": 7.151, "beta": 116.81}, "sites": [["Zr", "4i", 0.142, 0, 0.0614], ["Cu", "4i", 0.0472, 0, 0.3922], ["Cu", "4i", 0.3087, 0, 0.5326], ["Cu", "4i", 0.4009, 0, 0.3129], ["Ge", "4i", 0.2058, 0, 0.7278], ["Ge", "4i", 0.4787, 0, 0.8189]], "relaxed_in": "r²SCAN", "starting_structure": "a calculated one from the Alexandria database"}, "values": {"filled_shells": {"Zr 4d": {"electrons_per_atom": 3.2, "centre_eV": -2.49, "lower_mark_eV": -6.9, "upper_mark_eV": -0.5}, "Cu 3d": {"electrons_per_atom": 9.7, "centre_eV": -3.59, "lower_mark_eV": -4.9, "upper_mark_eV": -2.3}, "Ge 4s": {"electrons_per_atom": 1.4, "centre_eV": -9.67, "lower_mark_eV": -11.7, "upper_mark_eV": -3.9}, "Ge 4p": {"electrons_per_atom": 3.3, "centre_eV": -3.91, "lower_mark_eV": -6.9, "upper_mark_eV": -1.0}}, "states_at_the_fermi_level_per_eV_per_atom": 0.25, "mean_states_per_eV_per_atom_in_ranges_from_the_fermi_level": {"−1.5 to 0 eV": 0.41, "−0.3 to 0 eV": 0.29, "0 to 0.3 eV": 0.24, "0 to 1.5 eV": 0.31}, "shares_at_the_fermi_level_percent": {"Zr 4d": 43, "Ge 4p": 27, "Cu 3d": 15, "Ge 4s": 2, "the rest": 13}, "states_at_the_fermi_level_per_eV_per_atom_of_its_element": {"Zr 4d": 0.63, "Cu 3d": 0.076, "Ge 4s": 0.015, "Ge 4p": 0.2}}, "ground_state": {"method": "r²SCAN", "program": "our DFT code", "energy_above_hull_meV_per_atom": 61, "magnetic_order": "none"}, "notes_on_the_results": {"notes": ["Within 1.5 eV of the Fermi level the density of states, per eV and atom and averaged over about 0.1 eV, is highest (0.58) at −1.25 eV. Within 1.5 eV of the Fermi level it is lowest (0.18) at +0.65 eV."]}, "run_times": {"this_property": ["Our DFT code, r²SCAN single point with density of states (12 atoms, 600 k-points, 3,564-point k-mesh for the density of states): 2.8 min on 16 vCPUs (Intel Xeon)."]}}